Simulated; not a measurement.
{"formula": "CoNi9Rh2", "space_group": "P4/mmm", "property": "orbital make-up of the electronic states", "method": {"name": "r²SCAN, with Löwdin's projections of the states", "program": "our DFT code", "known_error": "In our tests on 61 crystals, our DFT code and VASP agreed within 0.05 eV on a centre and 1 point on a share nine times in ten, but another choice of orbitals often changes a share by 10 to 60% of itself, and typically moves a centre by 0.1 eV, or by 0.3 for an early metal's d and 0.7 for a metal's p."}, "notes": ["Our DFT code projects the states on free atoms' orbitals, made orthogonal by Löwdin's method, and our own script averages over energy, so counts and shares are approximate.", "A shell's centre is the mean energy of the middle 80% of its filled states, over all its element's atoms, and its marks are the means around their 10% and 90% points. Its count includes its share of the bonds, so a formally empty shell has one too.", "Energies are from the Fermi level, and states are counted down to −12 eV. A shell may have gaps between its marks, so its centre is a mean and needn't be a level. Weight in a distant band can pull a mark far out, and the centre too.", "Densities of states are of both spins, and are converged to about 5%, except beside narrow peaks and in dips. Those at the Fermi level are averaged over about 0.1 eV, so beside a steep edge they take in its tail.", "The rest of the states lies in shells that aren't named, such as most elements' outer s, or in no orbital, as between the atoms. Most metals' empty p shells aren't projected on, so their neighbours' counts and shares take in part of that weight.", "The remaining notes are on the crystal's structure and ground state.", "r²SCAN puts the magnetic metals Cr, Fe and Co too low in energy beside many of their compounds, so one that has been made can seem unstable, most of all where that element is among its competing phases.", "r²SCAN can give a metal moments that are too large, or that the real one lacks, and can choose the wrong order."], "caution": "The crystal's structure or ground state is in some doubt; see the notes after the results.", "values": {"filled_shells": {"Co 3d": {"electrons_per_atom": 7.7, "centre_eV": -3.06, "lower_mark_eV": -5.1, "upper_mark_eV": -0.9}, "Ni 3d": {"electrons_per_atom": 8.8, "centre_eV": -2.42, "lower_mark_eV": -4.5, "upper_mark_eV": -0.8}, "Rh 4d": {"electrons_per_atom": 8.4, "centre_eV": -3.07, "lower_mark_eV": -5.3, "upper_mark_eV": -0.7}}, "states_at_the_fermi_level_per_eV_per_atom": 1.01, "mean_states_per_eV_per_atom_in_ranges_from_the_fermi_level": {"−1.5 to 0 eV": 1.54, "−0.3 to 0 eV": 0.95, "0 to 0.3 eV": 1.23, "0 to 1.5 eV": 0.79}, "shares_at_the_fermi_level_percent": {"Ni 3d": 70, "Rh 4d": 15, "Co 3d": 7, "the rest": 9}, "states_at_the_fermi_level_per_eV_per_atom_of_its_element": {"Co 3d": 0.8, "Ni 3d": 0.94, "Rh 4d": 0.91}}, "structure": {"cell": {"a": 3.573, "c": 10.566}, "sites": [["Co", "1a", 0, 0, 0], ["Ni", "1c", 0.5, 0.5, 0], ["Ni", "2e", 0, 0.5, 0.5], ["Ni", "2h", 0.5, 0.5, 0.331], ["Ni", "4i", 0, 0.5, 0.1585], ["Rh", "2g", 0, 0, 0.3288]], "relaxed_in": "r²SCAN", "starting_structure": "a calculated one from the Alexandria database"}, "ground_state": {"method": "r²SCAN", "program": "our DFT code", "energy_above_hull_meV_per_atom": 18, "magnetic_order": "ferromagnetic"}, "notes_on_the_results": {"notes": ["Within 1.5 eV of the Fermi level the density of states, per eV and atom and averaged over about 0.1 eV, is highest (2.54) at the lower end of that range. Within 1.5 eV of the Fermi level it is lowest (0.29) at the upper end of that range.", "The remaining notes are on the crystal's structure and ground state.", "The ground state leaves out spin–orbit coupling, which is strong on Rh, and can change or remove the moments, and with them the order and any gap."]}, "run_times": {"this_property": ["Our DFT code, r²SCAN single point with density of states (12 atoms, 400 k-points, 2,268-point k-mesh for the density of states, spin-polarised): 62 s on 16 vCPUs (AMD EPYC)."]}}